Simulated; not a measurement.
{"formula": "PbTiSiO5", "space_group": "C2/c", "property": "refractive index and optical absorption", "method": {"name": "r²SCAN by independent particles, moved to HSE06's gap, without excitons, local fields, phonons or spin–orbit coupling", "program": "dft", "known_error": "In our tests on 54 crystals with direct gaps over 1.2 eV, it missed the refractive index measured below the gap by 3% on average, while Abbe numbers were about a quarter too high, and absorption near the edge was often only half the measured."}, "notes": ["If p, d or f levels of Pb form a band edge, spin–orbit coupling mixes them, which can brighten a weak or forbidden transition, though not one that parity forbids, and can shrink the spread between polarisations.", "The onsets share the error of HSE06's gap. In our tests on 25 oxides of early transition metals to which it gave 2 to 4 eV, HSE06 missed the measured gap, mostly an edge of absorption, by 0.4 eV on average, and was usually too wide.", "The remaining notes are on the crystal's structure and ground state.", "The gap in r²SCAN is typically 20 to 30% too narrow, by our tests."], "structure": {"cell": {"a": 6.776, "b": 8.976, "c": 7.178, "beta": 114.37}, "sites": [["Pb", "4e", 0, 0.326, 0.25], ["Ti", "4a", 0, 0, 0], ["Si", "4e", 0, 0.685, 0.25], ["O", "4e", 0, 0.0608, 0.25], ["O", "8f", 0.0889, 0.2082, 0.6137], ["O", "8f", 0.194, 0.4237, 0.9019]], "relaxed_in": "r²SCAN", "starting_structure": "a calculated one from the Alexandria database"}, "values": {"refractive_index_at_long_wavelengths": 2.18, "electronic_permittivity": 4.75, "refractive_index_at_589_nm": 2.27, "refractive_index_at_589_nm_by_polarisation": {"nearly perpendicular to the bc plane": 2.2, "along b": 2.26, "at 5° from c": 2.36}, "birefringence_at_long_wavelengths": 0.134, "birefringence_at_589_nm": 0.161, "abbe_number": 17, "onset_of_direct_absorption_at_1_per_μm_eV": 3.46, "onset_above_band_gap_eV": 0.26, "onset_of_direct_absorption_at_10_per_μm_eV": 3.68, "direct_absorption_at_589_nm_per_μm": 0, "efficiency_of_an_ideal_solar_cell_0.5_μm_thick_by_direct_absorption_percent": 1.6}, "ground_state": {"method": "r²SCAN", "program": "dft", "energy_above_hull_meV_per_atom": 20, "magnetic_order": "none"}, "notes_on_the_results": {"notes": ["Every transition is moved up by 0.90 eV, which makes the least direct gap 3.25 eV, as in HSE06. The band gap in HSE06 is 3.20 eV, and without phonons nothing is absorbed between the two.", "The transition across r²SCAN's least direct gap, at Γ, is forbidden or nearly so: its Kane energy 2|p|²/m is under 0.01 eV. The first transition at that point whose mean Kane energy is 1 eV or more lies 1.46 eV higher.", "Some polarisation reaches 1 per μm at 3.34 eV, and at 3.52 eV all of them do, a spread of 0.18 eV. The first polarisation lies at 19° from c and the last along b, 90° apart.", "Up to 10 eV, the mean ε₂, smoothed by 0.1 eV, has peaks of 5.1 at 5.1 eV, 4.2 at 6.0 eV and 5.9 at 8.4 eV.", "Sunlight (AM1.5G) offers 1.1 mA/cm² above the band gap of 3.20 eV, of which a film 500 nm thick on a mirror, with no reflection at its front, absorbs 0.6. With only the radiative loss of a perfect absorber with that gap, a film's efficiency would be 1.6%."]}, "run_times": {"this_property": ["HSE06 single point with band energies (16 atoms, 48 k-points, bands at 4 k-points): 24 s on 16 vCPUs (Intel Xeon).", "r²SCAN single point with independent-particle optics (16 atoms, 100 k-points, 115 bands, k·p interpolation between the k-points): 87 s on 4 vCPUs (Intel Xeon).", "r²SCAN single point with independent-particle optics (16 atoms, 100 k-points, 1 k-point for the optics, 33 empty bands): 41 s on 4 vCPUs (Intel Xeon).", "Together these used 15 vCPU-minutes."]}}